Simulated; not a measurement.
{"formula": "Pd3Au2Sn2", "space_group": "R-3m", "property": "Mössbauer parameters", "of": {"nucleus": "119Sn"}, "method": {"name": "r²SCAN", "program": "dft", "known_error": "In our tests its isomer shifts missed 27 measured ones by 0.12 mm/s on average, and its splittings were typically a quarter off, and too large for tin(II)."}, "notes": ["The parameters are for atoms at rest. Velocities are for the γ ray of 23.87 keV. The splitting has the sign of eQVzz, for the excited level's tabulated quadrupole moment Q of −132 mb (Stone, IAEA, INDC(NDS)-0833, 2021).", "The isomer shift is against CaSnO₃ or SnO₂, from the density at the nucleus by a straight line that is fitted to the measured shifts of 27 sites. How well it ranks similar crystals hasn't been tested.", "Spin–orbit coupling is left out, which can move the gradients at and beside Au and Sn. In our tests it moved some heavy elements' by next to nothing, and Bi's in Bi₂Se₃ by over half."], "values": {"sites": {"Sn": {"isomer_shift_mm_per_s": 1.76, "quadrupole_splitting_mm_per_s": -1.15, "Vzz_1e21_V_per_m2": 13.9, "asymmetry": 0.0, "Vzz_axis": "along c (towards a neighbouring Pd)"}}}, "structure": {"cell": {"a": 4.53, "c": 21.079}, "sites": [["Pd", "3a", 0, 0, 0], ["Pd", "6c", 0, 0, 0.2699], ["Au", "6c", 0, 0, 0.1356], ["Sn", "6c", 0, 0, 0.4021]], "relaxed_in": "r²SCAN", "starting_structure": "a calculated one from the Alexandria database"}, "ground_state": {"method": "r²SCAN", "program": "dft", "energy_above_hull_meV_per_atom": 65, "magnetic_order": "none"}, "notes_on_the_results": {"notes": ["By Löwdin's projections, Sn's valence shell holds 1.45 s and 2.75 p electrons, of which the p orbital along the axis of Vzz holds 0.84 electrons, and the two across it 0.96 each on average. These counts move charge from anions to cations, so they compare only between sites with like neighbours, and to about 0.03 electron. In our tests an imbalance of under 0.2 electron followed the gradient poorly. In a few test crystals an s electron was worth about +3.6 mm/s of shift, and a p electron −0.4.", "The remaining notes are on the crystal's structure and ground state.", "The crystal's relaxation began in space group C2/m with 7 atoms in the primitive cell, and ended within 0.03 Å of the higher symmetry of space group R-3m."]}, "run_times": {"this_property": ["r²SCAN single point with electric field gradients, 2 runs (7 atoms): 22 s (1,536 k-points) and 37 s (3,240 k-points) on 16 vCPUs (Intel Xeon).", "r²SCAN single point (7 atoms, 726 k-points): 15 s on 16 vCPUs (Intel Xeon).", "Together these used 20 vCPU-minutes."]}}